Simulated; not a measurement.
{"formula": "C6H4F3N", "space_group": "P2_12_12_1", "property": "effective masses", "method": {"name": "r²SCAN+rVV10 without spin–orbit coupling or phonons, as the bare bands' conductivity masses, averaged over each edge's carriers at 300 K", "program": "The DFT code and BoltzTraP2 26.3.1"}, "notes": ["A carrier's mass is the harmonic mean over directions.", "The distance to the next band is the least at one k-point, among the states within 0.1 eV of the edge.", "A density-of-states mass gives the effective density of states at 300 K, and can lie under the conductivity mass where a band isn't parabolic.", "Values are capped at 50 mₑ. A heavier mass is only rough, and the interpolation's noise can make it far too light.", "Coordinates of k are in the reciprocal axes of the conventional cell.", "The remaining notes are on the crystal's structure and ground state.", "In a crystal of molecules, the gap in r²SCAN+rVV10 was typically 35 to 45% narrower than by G₀W₀ in our tests."], "caution": "Some of these results are doubtful; see the notes after them.", "structure": {"cell": {"a": 3.754, "b": 6.045, "c": 24.662}, "sites": [["C", "4a", 0.0383, 0.2233, 0.1207], ["C", "4a", 0.1158, 0.1551, 0.6553], ["C", "4a", 0.1134, 0.0619, 0.0819], ["C", "4a", 0.1295, 0.2059, 0.1747], ["C", "4a", 0.2104, 0.124, 0.6018], ["C", "4a", 0.1981, -0.0147, 0.6908], ["H", "4a", -0.0238, 0.3025, 0.6682], ["H", "4a", 0.0064, 0.9437, 0.007], ["H", "4a", 0.064, 0.3356, 0.2032], ["H", "4a", 0.1662, 0.6961, 0.4812], ["N", "4a", 0.0331, 0.0872, 0.0275], ["F", "4a", 0.1379, 0.9045, 0.3966], ["F", "4a", 0.1285, 0.2824, 0.565], ["F", "4a", 0.1022, 0.006, 0.7434]], "relaxed_in": "r²SCAN+rVV10", "starting_structure": "a measured one from the Crystallography Open Database"}, "values": {"electron_mass_mₑ": 2.8, "electron_masses_by_direction_mₑ": {"along b": 2.6, "along c": 2.7, "along a": 3.3}, "electron_density_of_states_mass_mₑ": 2.1, "effective_density_of_conduction_states_at_300_K_per_cm3": 7.4e+19, "conduction_bottom_at": "Γ", "distance_to_the_next_conduction_band_eV": 0.0, "hole_mass_mₑ": 9.7, "hole_masses_by_direction_mₑ": {"along a": 3.3, "along b": "over 50", "along c": "over 50"}, "hole_density_of_states_mass_mₑ": 11, "effective_density_of_valence_states_at_300_K_per_cm3": 8.6e+20, "valence_top_at": "zone-boundary point k = (0, 0.5, 0)", "distance_to_the_next_valence_band_eV": 0.0}, "ground_state": {"method": "r²SCAN+rVV10", "program": "dft", "energy_above_hull_meV_per_atom": 311, "magnetic_order": "none"}, "notes_on_the_results": {"notes": ["Holes, whose edge lies at the zone-boundary point k = (0, 0.5, 0): 3.31 mₑ along a, 220 along b and 480 along c, with a harmonic mean of 9.73. Their density-of-states mass, with all bands and valleys, is 10.5 mₑ. Two bands meet at the edge, to within 5 meV.", "The remaining notes are on the crystal's structure and ground state.", "Its volume ends 7% smaller than in the measured structure from which it began. The calculation leaves out thermal and zero-point expansion."], "on_the_method": {"known_error": "We have no test on crystals of molecules or on bands as narrow as its holes', whose masses depend strongly on the functional, and whose real carriers often hop as small polarons."}}, "run_times": {"this_property": ["r²SCAN+rVV10 single point with band energies, 7 runs (56 atoms, 20 k-points): from 11 s (bands at 1 k-point) to 1.7 min (bands at 320 k-points) on 16 vCPUs (AMD EPYC), summing to 5.0 min.", "BoltzTraP2, band interpolation and Boltzmann transport (56 atoms, 11 bands, 155 irreducible k-points): 5 s on 4 vCPUs (AMD EPYC).", "Together these used 80 vCPU-minutes."]}}